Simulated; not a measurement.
{"formula": "Ni8PtSi4B2", "space_group": "I-42m", "property": "electric field gradients and quadrupole couplings", "method": {"name": "r²SCAN", "program": "our DFT code", "known_error": "These runs use's own PAW data, which differ from the ground state's."}, "notes": ["The gradients are for atoms at rest. Vzz is the tensor's principal value of largest size. A coupling is the size of eQVzz/h, for the isotope's tabulated quadrupole moment Q (Stone, IAEA, INDC(NDS)-0833, 2021).", "Spin–orbit coupling is left out, which can move the gradients at and beside Pt. In our tests it moved some heavy elements' by next to nothing, and Bi's in Bi₂Se₃ by over half.", "We haven't compared a gradient at Pt with measurement, so the known error doesn't cover it."], "caution": "Some of these results are doubtful; see the notes after them.", "structure": {"cell": {"a": 8.67, "c": 4.189}, "sites": [["Ni", "16j", 0.0775, 0.2988, 0.251], ["Pt", "2a", 0, 0, 0], ["Si", "8i", 0.1629, 0.1629, 0.7039], ["B", "4c", 0, 0.5, 0]], "relaxed_in": "r²SCAN", "starting_structure": "a calculated one, made by putting other elements into a structure from the Materials Project or the Crystallography Open Database and relaxing it with the learned potential PET-OMat"}, "values": {"sites": {"Ni": {"Vzz_1e21_V_per_m2": -2.08, "asymmetry": 0.71, "isotope": "61Ni", "quadrupole_coupling_size_MHz": 8.14, "highest_NQR_line_MHz": 4.4}, "Pt": {"Vzz_1e21_V_per_m2": 7.7, "asymmetry": 0.0, "Vzz_axis": "along c"}, "Si": {"Vzz_1e21_V_per_m2": 3.97, "asymmetry": 0.16}, "B": {"Vzz_1e21_V_per_m2": 0.73, "asymmetry": 0.13, "isotope": "11B", "quadrupole_coupling_size_MHz": 0.712, "highest_NQR_line_MHz": 0.357}}}, "ground_state": {"method": "r²SCAN", "program": "our DFT code", "energy_above_hull_meV_per_atom": 0, "magnetic_order": "none"}, "notes_on_the_results": {"notes": ["By Löwdin's projections in our DFT code, Pt's d orbitals hold 8.96 electrons, and dxy + dx²−y² − (dxz + dyz)/2 − dz² is −0.08, with z along the axis of Vzz. These counts move charge from anions to cations, so they compare only between sites with like neighbours, and to about 0.03 electron. A positive imbalance makes Vzz more positive, but uneven p orbitals, which aren't counted, often outweigh it.", "The gradient at Pt is what is left of large parts that cancel.", "The gradient at Ni is less sure than the known error says. In our repeats of gradients over 0.3 × 10²¹ V/m² that passed our other checks, our DFT code's and VASP's sizes differed by over a quarter at 17 of 48 sites of Ni, against 4% of the sites of most other elements.", "At Ni, Si and B, a coarser mesh of k-points may change the gradient by up to a quarter, or by 0.04 × 10²¹ V/m² where it is small."]}, "run_times": {"this_property": ["Our DFT code, r²SCAN single point with electric field gradients (15 atoms, 1,215 k-points): 1.9 min on 4 vCPUs (Intel Xeon).", "Our DFT code, r²SCAN single point with electric field gradients on a coarser k-mesh as a check (15 atoms, 648 k-points): 79 s on 4 vCPUs (Intel Xeon).", "Our DFT code, r²SCAN single point (15 atoms, 648 k-points): 66 s on 4 vCPUs (AMD EPYC).", "Together these used 17 vCPU-minutes."]}}